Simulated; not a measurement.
{"subject": "Diffusion of Sb along the coincidence interface of Mo(110) with β-Si3N4(0001)", "series": ["Solutes and the host's own atoms diffusing along the coincidence interface of Mo(110) with β-Si3N4(0001), in which the moving element changes", "Diffusion of Sb along interfaces of Mo (bcc), in which the liner or cap changes"], "method": "Plane-wave PAW r²SCAN, at a cutoff of 510 eV, with no spin–orbit coupling, zero-point energy, tunnelling or entropy. The periodic cell has 202 sites and one defect, 7.7 Å from its images. Its size is fixed, as are the atoms at its second interface, 13.0 Å away through the Mo and 12.1 Å on the other side. The perfect crystal's cell has 128 sites, and meshes that are about as dense. A learned potential proposed the defect's forms and the hops between them, some of several atoms at once, from 4.5 Å into the Mo, where heights are negative, to 1.0 Å beyond the interface. The guest wasn't tried on the sites of the Si3N4 or inside that, where it may lie lower. An optimiser of ours then relaxed on r²SCAN's forces the forms that might be lowest, and the forms and saddles of the lowest routes, aiming at 0.03 eV/Å, on 3 k-points and with a Gaussian smearing of 0.25 eV. Those runs had no spin. It passed by those of the host's hops that the potential, corrected by the case's DFT results, put about 0.3 eV or more under their route's top. For some lesser hop it found only a path that stays under the route's top, and no saddle. Hops in which atoms pass from site to site in a ring round the cell were left out. Each relaxed hop was traced from end to end, in steps that move no atom by more than about 1 Å, so a short one may have no points but its ends and its top. No frequencies were calculated. Each energy is a single point on 24 k-points, with a search for lower electronic states, extrapolated from a smearing of 0.15 eV. There the program solves a few k-points and interpolates to the rest, and the search's trials take a coarser mesh. The other methods are such single points on r²SCAN's deciding structures, on 24 k-points, scaled to their own volume of Mo: PBEsol (480 eV, lengths × 0.9932) and RPBE (480 eV, lengths × 1.008). Lengths, charges and moments are r²SCAN's. A route is a chain of hops that carries Sb on without end, at least partly along the named direction, and its migration barrier is its highest point over that defect's lowest form. A guest and its vacancy or extra atom travel together, within about half the cell's width, so routes on which they part are left out. Each activation energy counts from the lowest state in its own cell, so where the interface binds the mover it can have a higher one than the crystal and still carry more. An activation energy adds the cost of forming that defect from the lowest state of Sb in the same cell, with the host's atoms taken from or given to the perfect crystal.", "known_errors": "In random cases without a gap, a second search, twice as hard and on another potential, changed the easiest direction's value by 0.03 eV on average (2% of the mean value), and by over 0.1 eV in 4 of 32, and the other direction's by 0.02 eV on average (1% of the mean value), and by over 0.1 eV in 3 of 32. In tests, mostly of metals' grain boundaries, a new search in a cell of about twice the area changed the easiest direction's value by 0.15 eV on average (8% of the mean value), and by over 0.1 eV in 7 of 12, and the other direction's by 0.13 eV on average (6% of the mean value), and by over 0.1 eV in 3 of 11. One ordered boundary or interface at 0 K isn't a real one, which is more disordered and has many routes.", "lab_check": "This sort missed its lab check, of activation energies along wires' interfaces. Differences between liners or caps were off by 0.39 eV, or 128% of their measured size. Real liners and caps are often amorphous, and ours are crystals.", "clean_interface": {"method": "r²SCAN", "surface_cells_of_wire_and_partner": [15, 2], "angle_between_their_shortest_lattice_vectors_deg": 19.5, "wire_strain_percent": 0, "partner_principal_strains_percent": [3.6, 1.5], "wire_thickness_A": 13.0, "partner_thickness_A": 12.1, "wire_atoms_in_a_full_layer": 15, "wire_atoms_added_at_the_interface": 0, "wires_outer_layers": [{"atoms": 15, "spacing_from_the_partners_first_layer_A": 1.93}], "pairs_across_the_interface": {"Mo-N": {"shortest_A": 2.11, "within_2.7_A": {"pairs_per_nm2": 15.2, "mean_A": 2.3}}, "Mo-Si": {"shortest_A": 2.39, "within_3.18_A": {"pairs_per_nm2": 18.0, "mean_A": 2.68}}}, "work_of_parting_one_layer_within_the_wire_J_m2": 5.85, "found_by": "learned potentials' searches over translations and the number of the wire's atoms, with the lowest forms relaxed in r²SCAN. The orientation and termination were chosen, and the interface was kept sharp."}, "doubts": ["Some of these results are doubtful; see the notes after them."], "in_the_perfect_crystal": [{"defect": "Sb on a site", "searched": {"PET-MAD": {"starts": 5, "forms": 1}, "r²SCAN": {"forms": 1}}, "forms": [{"form": "A", "Sb": {"neighbours_A": {"Mo": [2.79, 2.79, 2.79, 2.8, 2.8, 2.8, 2.8, 2.8, 3.15, 3.15, 3.15, 3.15, 3.15, 3.15]}, "next_atom_beyond_those_A": 4.47, "Voronoi_volume_A3": 16.5, "from_the_nearest_Mo_site_A": 0.0, "Bader_charge_e": -0.5}, "over_the_lowest_form_eV": {"r²SCAN": 0.0}}], "lowest_form_over_the_lowest_state_of_Sb_here_eV": {"r²SCAN": 0.0, "PBEsol": 0.0, "RPBE": 0.0}}, {"defect": "Sb in place of Mo, with one Mo vacancy", "searched": {"PET-MAD": {"starts": 25, "forms": 6, "paths": 13}, "r²SCAN": {"forms": 3, "paths": 3}}, "forms": [{"form": "A", "Sb": {"neighbours_A": {"Mo": [2.74, 2.74, 2.74, 2.87, 2.87, 2.87, 3.0, 3.0, 3.0, 3.0, 3.3, 3.3, 3.3]}, "next_atom_beyond_those_A": 4.23, "Voronoi_volume_A3": 18.6, "from_the_nearest_Mo_site_A": 0.27, "Bader_charge_e": -0.47}, "emptiest_Mo_site_before_it_was_emptied": {"neighbours_A": {"Mo": [2.73, 2.73, 2.73, 2.73, 2.73, 2.73, 2.73, 2.73, 3.15, 3.15, 3.15, 3.15, 3.15, 3.15]}, "next_atom_beyond_those_A": 4.46, "Voronoi_volume_A3": 15.6}, "nearest_atom_to_that_site_now_A": 2.46, "Sb_to_that_A": 2.46, "over_the_lowest_form_eV": {"r²SCAN": 0.0}}, {"form": "B", "Sb": {"neighbours_A": {"Mo": [2.79, 2.8, 2.8, 2.8, 2.8, 2.8, 2.81, 2.81, 3.13, 3.13, 3.14, 3.14, 3.17, 3.17]}, "next_atom_beyond_those_A": 4.46, "Voronoi_volume_A3": 16.5, "from_the_nearest_Mo_site_A": 0.02, "Bader_charge_e": -0.49}, "emptiest_Mo_site_before_it_was_emptied": {"neighbours_A": {"Mo": [2.73, 2.73, 2.73, 2.73, 2.73, 2.73, 2.73, 2.73, 3.15, 3.15, 3.15, 3.15, 3.15, 3.15]}, "next_atom_beyond_those_A": 4.46, "Voronoi_volume_A3": 15.6}, "nearest_atom_to_that_site_now_A": 2.68, "Sb_to_that_A": 4.43, "over_the_lowest_form_eV": {"r²SCAN": 0.73}}], "lowest_form_over_the_lowest_state_of_Sb_here_eV": {"r²SCAN": 2.29, "PBEsol": 2.25, "RPBE": 2.04}, "main_hops": [{"hop": 1, "between_forms": ["A", "A"], "atoms_that_move_A": [["Sb", 2.19]], "Sb_at_the_top": {"neighbours_A": {"Mo": [2.71, 2.71, 2.71, 2.71, 2.71, 2.71]}, "next_atom_beyond_those_A": 3.42, "Voronoi_volume_A3": 20.2, "Bader_charge_e": -0.32}, "top_over_its_two_ends_eV": {"r²SCAN": [0.67, 0.67]}, "top_over_the_lowest_form_eV": {"r²SCAN": 0.67}}, {"hop": 2, "between_forms": ["A", "B"], "atoms_that_move_A": [["Mo", 2.68]], "Mo_at_the_top": {"neighbours_A": {"Mo": [2.62, 2.68, 2.68, 2.7, 2.7, 2.79, 3.18, 3.18], "Sb": [3.1]}, "next_atom_beyond_those_A": 3.57, "Voronoi_volume_A3": 19.2, "Bader_charge_e": 0.12}, "top_over_its_two_ends_eV": {"r²SCAN": [1.89, 1.16]}, "top_over_the_lowest_form_eV": {"r²SCAN": 1.89}}], "lowest_route_in_any_direction": {"hops_in_a_repeat": 7, "repeat_A": 2.74, "highest_hop": 2, "migration_barrier_eV": {"r²SCAN": 1.89, "PBEsol": 1.77, "RPBE": 1.7}}}, {"defect": "Sb as an interstitial, or on a site beside an interstitial Mo atom", "not_calculated": "The learned potential put this defect's forms, and any routes that it found, over 1 eV above another's."}], "at_the_interface": [{"defect": "Sb on a site", "searched": {"PET-MAD": {"starts": 46, "forms": 30}, "r²SCAN": {"forms": 1}}, "forms": [{"form": "A", "Sb": {"height_A": -0.93, "neighbours_A": {"Mo": [2.7, 2.77, 2.77, 2.8, 2.8, 2.87, 3.12, 3.15, 3.23, 3.25], "N": [3.04, 3.36, 3.38], "Si": [3.36]}, "next_atom_beyond_those_A": 3.66, "Voronoi_volume_A3": 18.6, "from_the_nearest_Mo_site_A": 0.22, "Bader_charge_e": -0.3}, "over_the_lowest_form_eV": {"r²SCAN": 0.0}}], "lowest_form_over_the_lowest_state_of_Sb_here_eV": {"r²SCAN": 0.0, "PBEsol": 0.0, "RPBE": 0.0}}, {"defect": "Sb in place of Mo, with one Mo vacancy", "searched": {"PET-MAD": {"starts": 330, "forms": 335, "paths": 656}, "r²SCAN": {"forms": 25, "paths": 11, "further_tops_looked_at": 13}}, "forms": [{"form": "A", "Sb": {"height_A": -0.98, "neighbours_A": {"Mo": [2.73, 2.8, 2.86, 2.87, 2.94, 2.99, 3.06, 3.27, 3.39], "N": [3.1, 3.25], "Si": [3.33]}, "next_atom_beyond_those_A": 3.48, "Voronoi_volume_A3": 20.4, "from_the_nearest_Mo_site_A": 0.44, "Bader_charge_e": -0.25}, "emptiest_Mo_site_before_it_was_emptied": {"height_A": -1.04, "neighbours_A": {"N": [2.29], "Mo": [2.62, 2.62, 2.7, 2.71, 2.8, 2.94, 2.98, 3.04], "Si": [2.67, 2.74]}, "next_atom_beyond_those_A": 3.2, "Voronoi_volume_A3": 15.0}, "nearest_atom_to_that_site_now_A": 2.19, "Sb_to_that_A": 2.19, "over_the_lowest_form_eV": {"r²SCAN": 0.0}}, {"form": "B", "Sb": {"height_A": -0.92, "neighbours_A": {"N": [2.37], "Mo": [2.75, 2.76, 2.77, 2.89, 2.9, 2.96, 3.1], "Si": [2.98, 3.14]}, "next_atom_beyond_those_A": 3.23, "Voronoi_volume_A3": 17.8, "from_the_nearest_Mo_site_A": 0.17, "Bader_charge_e": -0.09}, "emptiest_Mo_site_before_it_was_emptied": {"height_A": -1.04, "neighbours_A": {"N": [2.32], "Si": [2.51], "Mo": [2.59, 2.65, 2.66, 2.69, 2.7, 2.8]}, "next_atom_beyond_those_A": 3.11, "Voronoi_volume_A3": 15.3}, "nearest_atom_to_that_site_now_A": 2.26, "Sb_to_that_A": 2.51, "over_the_lowest_form_eV": {"r²SCAN": 1.61}}, {"form": "C", "Sb": {"height_A": -1.08, "neighbours_A": {"Mo": [2.63, 2.72, 2.72, 2.77, 2.8, 2.82, 3.03, 3.1, 3.16], "Si": [2.64], "N": [2.67]}, "next_atom_beyond_those_A": 3.61, "Voronoi_volume_A3": 17.4, "from_the_nearest_Mo_site_A": 0.14, "Bader_charge_e": -0.31}, "emptiest_Mo_site_before_it_was_emptied": {"height_A": -1.13, "neighbours_A": {"N": [2.26], "Mo": [2.58, 2.64, 2.7, 2.71, 2.83, 2.86, 3.01], "Si": [2.76, 2.77, 2.87]}, "next_atom_beyond_those_A": 3.08, "Voronoi_volume_A3": 14.6}, "nearest_atom_to_that_site_now_A": 2.2, "Sb_to_that_A": 3.22, "over_the_lowest_form_eV": {"r²SCAN": 1.74}}, {"form": "D", "Sb": {"height_A": -0.96, "neighbours_A": {"N": [2.24], "Si": [2.65], "Mo": [2.67, 2.81, 2.83, 2.86, 2.9, 2.99]}, "next_atom_beyond_those_A": 3.07, "Voronoi_volume_A3": 18.0, "from_the_nearest_Mo_site_A": 0.26, "Bader_charge_e": 0.08}, "emptiest_Mo_site_before_it_was_emptied": {"height_A": -0.91, "neighbours_A": {"N": [2.32], "Mo": [2.66, 2.7, 2.71, 2.71, 2.72, 2.83, 3.06], "Si": [2.79]}, "next_atom_beyond_those_A": 3.14, "Voronoi_volume_A3": 15.6}, "nearest_atom_to_that_site_now_A": 2.46, "Sb_to_that_A": 2.46, "over_the_lowest_form_eV": {"r²SCAN": 2.3}}], "lowest_form_over_the_lowest_state_of_Sb_here_eV": {"r²SCAN": 0.96, "PBEsol": 1.06, "RPBE": 0.83}, "main_hops": [{"hop": 1, "between_forms": ["D", "B"], "atoms_that_move_A": [["Sb", 2.3]], "Sb_at_the_top": {"height_A": -0.91, "neighbours_A": {"N": [2.09]}, "next_atom_beyond_those_A": 2.61, "Voronoi_volume_A3": 19.7, "Bader_charge_e": 0.26}, "top_over_its_two_ends_eV": {"r²SCAN": [0.62, 1.3]}, "top_over_the_lowest_form_eV": {"r²SCAN": 2.92}}, {"hop": 2, "between_forms": ["C", "D"], "atoms_that_move_A": [["Mo", 2.77]], "Mo_at_the_top": {"height_A": -1.03, "neighbours_A": {"N": [2.33, 2.84], "Si": [2.53, 2.74], "Mo": [2.59, 2.7, 2.75, 3.02], "Sb": [2.75]}, "next_atom_beyond_those_A": 3.15, "Voronoi_volume_A3": 17.8, "Bader_charge_e": 0.37}, "top_over_its_two_ends_eV": {"r²SCAN": [1.93, 1.36]}, "top_over_the_lowest_form_eV": {"r²SCAN": 3.66}}], "lowest_route_along_[-111]": {"hops_in_a_repeat": 27, "repeat_A": {"[-111]": 13.64, "[1-12]": 7.72}, "highest_hop": 2, "migration_barrier_eV": {"r²SCAN": 3.66, "PBEsol": 3.49, "RPBE": 3.41}}, "lowest_route_along_[1-12]": {"hops_in_a_repeat": 27, "repeat_A": {"[-111]": 13.64, "[1-12]": 7.72}, "highest_hop": 2, "migration_barrier_eV": {"r²SCAN": 3.66, "PBEsol": 3.49, "RPBE": 3.41}}}, {"defect": "Sb as an interstitial, or on a site beside an interstitial Mo atom", "searched": {"PET-MAD": {"starts": 315, "paths": 1086}, "r²SCAN": {"paths": 24, "further_tops_looked_at": 27}}, "lowest_form_over_the_lowest_state_of_Sb_here_eV": {"r²SCAN": 0.75, "PBEsol": 0.78, "RPBE": 0.9}, "main_hops": [{"hop": 1, "between_forms": ["B", "D"], "atoms_that_move_A": [["Sb", 2.92], ["Mo", 2.16]], "Sb_at_the_top": {"height_A": 0.13, "neighbours_A": {"N": [2.23, 2.86, 2.91], "Mo": [2.47, 2.54, 2.59, 2.78], "Si": [2.68, 2.94]}, "next_atom_beyond_those_A": 3.07, "Voronoi_volume_A3": 17.0, "Bader_charge_e": 0.23}, "top_over_its_two_ends_eV": {"r²SCAN": [3.52, 2.04]}, "top_over_the_lowest_form_eV": {"r²SCAN": 5.66}}, {"hop": 2, "between_forms": ["one that isn't listed", "one that isn't listed"], "atoms_that_move_A": [["Mo", 2.85], ["Mo", 2.68], ["Sb", 2.34]], "Sb_at_the_top": {"height_A": -0.29, "neighbours_A": {"N": [2.36], "Mo": [2.46, 2.55, 2.56]}, "next_atom_beyond_those_A": 2.85, "Voronoi_volume_A3": 15.9, "Bader_charge_e": 0.12}, "top_over_the_lowest_form_eV": {"r²SCAN": 5.87}}, {"hop": 3, "between_forms": ["E", "C"], "atoms_that_move_A": [["Mo", 2.29], ["Sb", 2.23], ["Mo", 2.21]], "Sb_at_the_top": {"height_A": -1.31, "neighbours_A": {"Mo": [2.55, 2.58, 2.59, 2.63, 2.7, 2.85, 3.13], "Si": [2.73], "N": [2.98]}, "next_atom_beyond_those_A": 3.26, "Voronoi_volume_A3": 16.8, "Bader_charge_e": -0.37}}], "lowest_route_along_[-111]": {"highest_hop": 3}, "lowest_route_along_[1-12]": {"hops_in_a_repeat": 16, "repeat_A": {"[-111]": 0.0, "[1-12]": 7.72}, "highest_hop": 1, "migration_barrier_eV": {"r²SCAN": 5.66, "PBEsol": 5.5, "RPBE": 5.12}}}], "result": {"in the perfect crystal": {"carried_in_r²SCAN_by": "Sb in place of Mo, with one Mo vacancy", "activation_energy_eV": {"r²SCAN": 4.18, "PBEsol": 4.02, "RPBE": 3.74}}, "along [-111]": {"carried_in_r²SCAN_by": "Sb in place of Mo, with one Mo vacancy", "activation_energy_eV": {"r²SCAN": 4.62, "PBEsol": 4.55, "RPBE": 4.24}}, "along [1-12]": {"carried_in_r²SCAN_by": "Sb in place of Mo, with one Mo vacancy", "activation_energy_eV": {"r²SCAN": 4.62, "PBEsol": 4.55, "RPBE": 4.24}}, "segregation_energy_eV_negative_if_bound": {"r²SCAN": -1.45, "PBEsol": -1.33, "RPBE": -1.43}, "easiest_top_over_the_lowest_state_in_the_perfect_crystal_eV": {"r²SCAN": 3.17, "PBEsol": 3.22, "RPBE": 2.81}, "easiest_direction_less_the_perfect_crystal_eV": {"r²SCAN": 0.44, "PBEsol": 0.53, "RPBE": 0.5}, "agreement": "The methods agree on the sign. In r²SCAN, PBEsol and RPBE the activation energy is higher along the interface. They span 0.09 eV, or 17% of the largest.", "with_the_segregation_energy_counted": {"about": "That difference plus the segregation energy is the change in the activation energy of the flux of Sb, while it's dilute and in equilibrium with the perfect crystal. A strongly bound one soon fills its sites, and then gains less.", "easiest_direction_less_the_perfect_crystal_eV": {"r²SCAN": -1.01, "PBEsol": -0.8, "RPBE": -0.93}, "agreement": "The methods agree on the sign. In r²SCAN, PBEsol and RPBE that flux has a lower activation energy along the interface. They span 0.21 eV, or 21% of the largest."}, "log10_rates": {"about": "The common logarithm of (kT/h) exp(−E/kT), per second, with that activation energy as E. The prefactor is assumed, and entropies and correlation are left out, so it may be off by a few powers of ten.", "at_100_C": {"easiest direction": {"r²SCAN": -49.5, "PBEsol": -48.6, "RPBE": -44.4, "spread": 5.1}, "perfect crystal": {"r²SCAN": -43.6, "PBEsol": -41.4, "RPBE": -37.6, "spread": 6.0}}, "at_400_C": {"easiest direction": {"r²SCAN": -21.4, "PBEsol": -20.9, "RPBE": -18.6, "spread": 2.8}, "perfect crystal": {"r²SCAN": -18.1, "PBEsol": -17.0, "RPBE": -14.9, "spread": 3.2}}}}, "structures": {"of": "Sb in place of Mo, with one Mo vacancy, at the interface, relaxed in r²SCAN", "cell_A": [[0.0, 7.7175, 0.0], [-13.6428, 0.0, 0.0], [-1.589, -1.1952, 25.0863]], "interface_at_z_A": 12.54, "symbols": "Si Si Si N N N N Si Si Si N N N N Si Si Si N N N N Si Si Si N N N N Mo Mo Mo Mo Mo Mo Mo Mo Mo Mo Mo Mo Mo Mo Mo Si Si Si N N N N Si Si Si N N N N Si Si Si N N N N Si Si Si N N N N Si Si Si N N N N Si Si Si N N N N Si Si Si N N N N Si Si Si N N N N Si Si Si N N N N Si Si Si N N N N Si Si Si N N N N Si Si Si N N N N Mo Mo Mo Mo Mo Mo Mo Mo Mo Mo Mo Mo Mo Mo Mo Mo Mo Mo Mo Mo Mo Mo Mo Mo Mo Mo Mo Mo Mo Mo Mo Mo Mo Mo Mo Mo Mo Mo Mo Mo Mo Mo Mo Mo Mo Mo Mo Mo Mo Mo Mo Mo Mo Mo Mo Mo Mo Mo Mo Mo Mo Mo Mo Mo Mo Mo Mo Mo Mo Mo Mo Mo Mo Sb", "lowest_form_A": [[9.63, -4.1, 22.18], [-1.19, -5.26, 22.12], [12.06, -2.25, 22.22], [11.38, -3.87, 22.22], [2.11, -6.22, 22.03], [4.59, -2.75, 22.1], [0.18, -2.31, 22.12], [2.8, -7.81, 22.19], [5.65, -1.38, 22.23], [5.24, -6.07, 22.21], [4.56, -7.69, 22.33], [8.88, -2.52, 22.06], [11.42, -6.69, 22.07], [7.01, -6.26, 22.09], [4.11, -3.5, 23.59], [1.15, -2.23, 23.54], [1.59, -5.35, 23.43], [2.31, -3.69, 23.6], [11.53, -1.48, 23.74], [9.19, -5.05, 23.57], [-0.11, -5.2, 23.43], [10.86, -7.47, 23.51], [8.02, -6.38, 23.5], [8.47, -1.66, 23.51], [9.13, -7.75, 23.43], [4.64, -5.18, 23.58], [2.15, -8.51, 23.64], [6.74, -1.38, 23.62], [0.75, -1.39, 0.42], [13.55, -6.65, 0.54], [12.49, -4.07, 0.39], [3.42, -1.67, 0.67], [2.6, -6.6, 0.42], [1.51, -4.14, 0.4], [6.21, -1.46, 0.73], [5.22, -6.84, 0.3], [4.5, -4.03, 0.4], [8.9, -1.39, 0.49], [7.96, -6.63, 0.38], [7.21, -4.07, 0.36], [11.67, -1.36, 0.4], [10.69, -6.55, 0.6], [9.84, -3.82, 0.47], [9.61, -4.16, 13.5], [-0.58, -4.33, 13.53], [12.54, -1.59, 13.42], [11.36, -3.99, 13.28], [2.14, -6.27, 13.39], [4.78, -2.79, 13.61], [0.1, -2.74, 13.8], [2.77, -7.93, 13.59], [5.74, -1.37, 13.6], [5.17, -6.13, 13.58], [4.53, -7.77, 13.66], [9.01, -2.51, 13.5], [11.28, -7.02, 13.1], [6.92, -6.36, 13.42], [4.12, -3.65, 14.93], [1.27, -2.51, 15.02], [1.65, -5.46, 14.88], [2.37, -3.86, 14.88], [11.73, -1.27, 14.93], [9.1, -4.93, 14.96], [-0.09, -5.23, 14.95], [10.88, -7.47, 14.77], [8.01, -6.3, 14.82], [8.46, -1.6, 14.87], [9.12, -7.69, 14.7], [4.78, -5.26, 15.02], [2.25, -1.06, 15.01], [6.72, -1.39, 15.03], [9.66, -4.04, 16.35], [12.47, -5.25, 16.3], [12.16, -2.22, 16.34], [11.42, -3.82, 16.26], [2.09, -6.32, 16.35], [4.6, -2.82, 16.4], [0.28, -2.41, 16.45], [2.83, -7.91, 16.43], [5.66, -1.42, 16.43], [5.31, -6.12, 16.42], [4.59, -7.73, 16.41], [8.93, -2.43, 16.35], [11.37, -6.63, 16.26], [7.07, -6.28, 16.33], [4.06, -3.65, 17.83], [1.25, -2.42, 17.87], [1.56, -5.45, 17.77], [2.29, -3.84, 17.81], [11.64, -1.38, 17.79], [9.13, -4.87, 17.8], [-0.21, -5.3, 17.77], [10.88, -7.5, 17.72], [8.07, -6.28, 17.77], [8.4, -1.59, 17.79], [9.12, -7.7, 17.73], [4.82, -5.25, 17.85], [2.32, -1.01, 17.87], [6.64, -1.43, 17.86], [9.64, -4.04, 19.25], [12.44, -5.27, 19.21], [12.1, -2.23, 19.26], [11.4, -3.84, 19.23], [2.06, -6.28, 19.22], [4.57, -2.81, 19.26], [0.23, -2.37, 19.28], [2.83, -7.87, 19.3], [5.63, -1.4, 19.3], [5.31, -6.08, 19.29], [4.59, -7.69, 19.33], [8.88, -2.45, 19.23], [11.38, -6.68, 19.19], [7.07, -6.25, 19.22], [4.05, -3.63, 20.7], [1.23, -2.37, 20.71], [1.55, -5.4, 20.62], [2.27, -3.78, 20.72], [11.58, -1.41, 20.72], [9.13, -4.9, 20.69], [-0.22, -5.27, 20.64], [10.86, -7.52, 20.64], [8.05, -6.29, 20.66], [8.38, -1.61, 20.67], [9.1, -7.71, 20.68], [4.79, -5.24, 20.73], [2.3, -8.68, 20.75], [6.62, -1.4, 20.74], [13.45, -2.75, 2.6], [12.55, -0.19, 2.67], [11.65, -5.28, 2.66], [2.54, -2.81, 2.68], [1.64, -0.21, 2.64], [0.72, -5.33, 2.7], [5.31, -2.8, 2.74], [4.38, -0.18, 2.68], [3.47, -5.37, 2.58], [8.03, -2.76, 2.73], [7.13, -7.83, 2.72], [6.22, -5.32, 2.6], [10.74, -2.71, 2.68], [9.82, -0.16, 2.68], [8.92, -5.28, 2.68], [12.54, -4.03, 4.91], [11.63, -1.46, 4.91], [10.72, -6.61, 4.91], [1.62, -4.07, 4.88], [0.71, -1.48, 4.89], [-0.2, -6.62, 4.89], [4.36, -4.07, 4.89], [3.43, -1.48, 4.9], [2.54, -6.63, 4.89], [7.1, -4.05, 4.91], [6.18, -1.47, 4.93], [5.26, -6.62, 4.88], [9.83, -4.04, 4.92], [8.9, -1.47, 4.92], [8.0, -6.61, 4.9], [11.61, -5.31, 7.15], [10.71, -2.74, 7.16], [9.82, -7.9, 7.15], [0.69, -5.35, 7.1], [-0.23, -2.76, 7.14], [12.52, -7.91, 7.14], [3.43, -5.36, 7.1], [2.52, -2.78, 7.1], [1.59, -7.93, 7.12], [6.16, -5.32, 7.13], [5.25, -2.77, 7.11], [4.34, -7.92, 7.11], [8.9, -5.32, 7.14], [8.0, -2.75, 7.15], [7.07, -7.9, 7.14], [10.66, -6.64, 9.38], [9.79, -4.04, 9.42], [8.83, -1.47, 9.42], [-0.26, -6.6, 9.34], [12.5, -4.04, 9.4], [11.58, -1.49, 9.44], [2.52, -6.64, 9.31], [1.55, -4.12, 9.28], [0.68, -1.51, 9.37], [5.25, -6.62, 9.34], [4.3, -4.06, 9.34], [3.42, -1.49, 9.3], [7.96, -6.67, 9.32], [7.05, -4.03, 9.32], [6.14, -1.51, 9.35], [9.8, -7.8, 11.79], [8.8, -5.32, 11.43], [7.95, -2.65, 11.64], [12.51, -7.85, 11.52], [11.53, -5.42, 11.69], [10.68, -2.69, 11.6], [1.56, -7.81, 11.49], [0.65, -5.41, 11.51], [4.39, -7.9, 11.43], [3.39, -5.43, 11.56], [7.1, -7.83, 11.61], [6.16, -5.28, 11.47], [5.19, -2.9, 11.61], [2.25, -2.8, 11.57]], "top_of_the_easiest_route_A": [[9.63, -4.1, 22.18], [-1.19, -5.26, 22.12], [12.06, -2.25, 22.22], [11.38, -3.87, 22.22], [2.11, -6.22, 22.03], [4.59, -2.75, 22.1], [0.18, -2.31, 22.12], [2.8, -7.81, 22.19], [5.65, -1.38, 22.23], [5.24, -6.07, 22.21], [4.56, -7.69, 22.33], [8.88, -2.52, 22.06], [11.42, -6.69, 22.07], [7.01, -6.26, 22.09], [4.11, -3.5, 23.59], [1.15, -2.23, 23.54], [1.59, -5.35, 23.43], [2.31, -3.69, 23.6], [11.53, -1.48, 23.74], [9.19, -5.05, 23.57], [-0.11, -5.2, 23.43], [10.86, -7.47, 23.51], [8.02, -6.38, 23.5], [8.47, -1.66, 23.51], [9.13, -7.75, 23.43], [4.64, -5.18, 23.58], [2.15, -8.51, 23.64], [6.74, -1.38, 23.62], [0.75, -1.39, 0.42], [13.55, -6.65, 0.54], [12.49, -4.07, 0.39], [3.42, -1.67, 0.67], [2.6, -6.6, 0.42], [1.51, -4.14, 0.4], [6.21, -1.46, 0.73], [5.22, -6.84, 0.3], [4.5, -4.03, 0.4], [8.9, -1.39, 0.49], [7.96, -6.63, 0.38], [7.21, -4.07, 0.36], [11.67, -1.36, 0.4], [10.69, -6.55, 0.6], [9.84, -3.82, 0.47], [9.5, -4.19, 13.46], [-0.69, -4.35, 13.6], [12.28, -1.62, 13.47], [11.26, -4.04, 13.36], [2.1, -6.39, 13.3], [4.4, -2.81, 13.5], [-0.04, -2.71, 13.79], [2.77, -8.16, 13.55], [5.57, -1.52, 13.6], [4.99, -6.17, 13.67], [4.48, -7.85, 13.64], [8.93, -2.51, 13.44], [11.28, -7.03, 13.14], [6.7, -6.38, 13.61], [3.96, -3.68, 14.92], [1.18, -2.53, 15.02], [1.58, -5.55, 14.82], [2.22, -3.91, 14.84], [11.58, -1.29, 15.0], [8.98, -4.94, 14.95], [-0.17, -5.29, 14.96], [10.77, -7.47, 14.8], [7.88, -6.33, 14.86], [8.37, -1.63, 14.84], [9.01, -7.7, 14.7], [4.61, -5.28, 15.08], [2.19, -1.11, 15.03], [6.6, -1.53, 14.98], [9.57, -4.06, 16.34], [12.4, -5.28, 16.32], [12.06, -2.24, 16.38], [11.35, -3.85, 16.27], [2.01, -6.36, 16.32], [4.49, -2.84, 16.37], [0.18, -2.44, 16.45], [2.77, -7.94, 16.42], [5.58, -1.46, 16.41], [5.23, -6.13, 16.45], [4.53, -7.75, 16.41], [8.86, -2.44, 16.32], [11.29, -6.64, 16.28], [6.99, -6.3, 16.39], [4.0, -3.67, 17.82], [1.19, -2.44, 17.86], [1.51, -5.47, 17.75], [2.23, -3.86, 17.79], [11.58, -1.39, 17.82], [9.08, -4.88, 17.8], [-0.26, -5.32, 17.77], [10.82, -7.51, 17.74], [8.02, -6.29, 17.79], [8.35, -1.61, 17.77], [9.06, -7.71, 17.74], [4.76, -5.26, 17.88], [2.26, -1.03, 17.88], [6.58, -1.46, 17.84], [9.6, -4.05, 19.24], [12.4, -5.28, 19.22], [12.07, -2.24, 19.28], [11.36, -3.86, 19.24], [2.03, -6.29, 19.2], [4.53, -2.82, 19.25], [0.2, -2.38, 19.29], [2.79, -7.88, 19.29], [5.6, -1.41, 19.29], [5.27, -6.09, 19.31], [4.55, -7.7, 19.32], [8.84, -2.46, 19.22], [11.34, -6.69, 19.2], [7.04, -6.26, 19.24], [4.03, -3.63, 20.71], [1.21, -2.37, 20.71], [1.54, -5.4, 20.62], [2.26, -3.79, 20.71], [11.56, -1.41, 20.73], [9.12, -4.9, 20.69], [-0.23, -5.27, 20.64], [10.84, -7.53, 20.65], [8.04, -6.29, 20.67], [8.36, -1.62, 20.67], [9.08, -7.72, 20.68], [4.77, -5.24, 20.74], [2.28, -8.69, 20.75], [6.6, -1.41, 20.73], [13.47, -2.74, 2.6], [12.58, -0.18, 2.67], [11.68, -5.27, 2.66], [2.56, -2.8, 2.69], [1.66, -0.2, 2.64], [0.74, -5.32, 2.7], [5.34, -2.79, 2.74], [4.4, -0.17, 2.68], [3.49, -5.36, 2.58], [8.05, -2.74, 2.72], [7.14, -7.82, 2.72], [6.24, -5.31, 2.6], [10.77, -2.71, 2.68], [9.84, -0.16, 2.68], [8.95, -5.28, 2.67], [12.59, -4.01, 4.9], [11.68, -1.45, 4.92], [10.78, -6.59, 4.91], [1.65, -4.04, 4.89], [0.76, -1.46, 4.9], [-0.15, -6.6, 4.89], [4.39, -4.04, 4.88], [3.47, -1.46, 4.89], [2.58, -6.61, 4.9], [7.14, -4.04, 4.9], [6.22, -1.45, 4.92], [5.3, -6.6, 4.89], [9.88, -4.01, 4.9], [8.95, -1.45, 4.91], [8.05, -6.59, 4.89], [11.69, -5.3, 7.13], [10.78, -2.72, 7.14], [9.86, -7.87, 7.16], [0.78, -5.31, 7.14], [-0.13, -2.74, 7.16], [12.6, -7.88, 7.13], [3.48, -5.3, 7.09], [2.59, -2.73, 7.14], [1.68, -7.88, 7.14], [6.23, -5.29, 7.08], [5.3, -2.72, 7.09], [4.39, -7.87, 7.1], [8.97, -5.32, 7.13], [8.06, -2.72, 7.12], [7.14, -7.88, 7.13], [10.79, -6.63, 9.35], [9.9, -4.0, 9.34], [8.92, -1.45, 9.44], [-0.16, -6.54, 9.37], [12.6, -4.0, 9.39], [11.67, -1.43, 9.41], [2.61, -6.6, 9.38], [1.72, -4.04, 9.4], [0.79, -1.45, 9.35], [5.27, -6.57, 9.24], [4.42, -4.03, 9.31], [3.51, -1.47, 9.44], [7.96, -6.66, 9.37], [7.15, -3.99, 9.21], [6.21, -1.46, 9.32], [9.9, -7.75, 11.72], [9.07, -5.27, 11.28], [7.95, -2.71, 11.57], [12.6, -7.87, 11.55], [11.63, -5.4, 11.71], [10.8, -2.7, 11.65], [1.61, -7.82, 11.49], [0.8, -5.32, 11.59], [0.06, -2.74, 11.5], [3.58, -5.43, 11.59], [2.72, -2.66, 11.65], [5.44, -7.81, 11.51], [5.32, -2.83, 11.48], [6.44, -5.24, 11.59]]}, "notes_on_the_results": {"doubts": ["For Sb as an interstitial, or on a site beside an interstitial Mo atom, at the interface: its highest hop along [-111] moves 3 atoms at once, by 6.7 Å in all, in a cell only 7.7 Å wide, so its barrier may depend on that width."]}, "run_times": ["search for forms and paths on the learned potential PET-MAD, 33 runs (127 to 203 atoms): 3 to 4,867 s each on 8 vCPUs (AMD EPYC, AMD EPYC 9755, Intel Xeon).", "search for forms and paths on the learned potential PET-MAD, 2 runs (201 to 203 atoms): 8,287 to 9,340 s each on 16 vCPUs (AMD EPYC, Intel Xeon).", "force constants on the learned potential PET-MAD, from which DFT's optimiser starts, 23 runs (201 to 203 atoms): 49 to 790 s each on 8 vCPUs (AMD EPYC, AMD EPYC 9755, Intel Xeon).", "r²SCAN relaxations of forms, paths and saddles in the DFT code, 32 runs (201 to 203 atoms): 21 to 413 s each on one H100.", "r²SCAN single point, with a search for lower electronic states, in the DFT code, 20 runs (127 to 203 atoms): 35 to 62 s each on one H100.", "PBEsol stresses of the perfect crystal, for its lattice, in the DFT code (1 atoms): 5 s on 16 vCPUs (AMD EPYC).", "PBEsol single point, with a search for lower electronic states, in the DFT code, 9 runs (127 to 203 atoms): 25 to 36 s each on one H100.", "RPBE stresses of the perfect crystal, for its lattice, in the DFT code (1 atoms): 4 s on 16 vCPUs (AMD EPYC).", "RPBE single point, with a search for lower electronic states, in the DFT code, 9 runs (127 to 203 atoms): 19 to 37 s each on one H100.", "r²SCAN single point, with a search for lower electronic states, in the DFT code (202 atoms): 45 s on one H200.", "PBEsol single point, with a search for lower electronic states, in the DFT code (202 atoms): 24 s on one H200.", "RPBE single point, with a search for lower electronic states, in the DFT code (202 atoms): 27 s on one H200.", "r²SCAN relaxations of forms, paths and saddles in the DFT code, 7 runs (127 to 128 atoms): 443 to 1,553 s each on 8 vCPUs (AMD EPYC 9755).", "r²SCAN single point, with a search for lower electronic states, in the DFT code (128 atoms): 387 s on 16 vCPUs (AMD EPYC).", "PBEsol single point, with a search for lower electronic states, in the DFT code (128 atoms): 217 s on 16 vCPUs (AMD EPYC).", "RPBE single point, with a search for lower electronic states, in the DFT code (128 atoms): 160 s on 16 vCPUs (AMD EPYC)."]}